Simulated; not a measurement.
{"formula": "Ho3Ag4Sn4", "space_group": "Immm", "property": "optical response and colour of a metal", "method": {"name": "r²SCAN", "program": "our DFT code", "known_error": "In our tests on 21 metals, its reflectance near 633 nm missed the measured one by 4 percentage points in the median, but by 19 to 28 in copper, TiN and AuAl₂, and in an earlier test by 38 in VN."}, "notes": ["The spectrum is that of independent particles, without local fields or spin–orbit coupling. The free electrons' damping isn't calculated, but taken as 0.1 eV. The transitions between bands are smeared by 0.1 eV, and their lifetimes, which would smooth peaks and dips, are left out.", "A reflectance is a flat surface's at normal incidence, and the colour is that of its mirror reflection in daylight. They and ε are means over polarisations. The film is free-standing and has that mean ε, and the sunlight is AM1.5G. The sphere is far smaller than the wavelength, and a value for a range is a mean over photon energy.", "r²SCAN puts the filled d bands of Ag too high, so any transitions from them begin too low, in a true metal by some tenths of an eV. The 4f electrons of Ho are held in the core, so every transition from or to them is missing.", "The lowest plasmon is taken as the first energy at which ε₁ rises through zero with an ε₂ under 2, or under 5 if that zero is sharp. The strongest peak of energy loss can lie far higher. Over 8 eV ε₁ often grazes zero, so the plasmon can be many eV wide, and another zero could have counted. Its energy hasn't been tested against measurement.", "The remaining notes are on the crystal's structure and ground state.", "Ho is calculated as trivalent, with its 4f electrons held in the core, so their moment and levels are left out. Its PAW file is pslibrary's, regenerated with an added f projector that was set by agreement with VASP.", "r²SCAN puts grey tin, the reference for Sn, about 0.1 eV per atom too far below white tin, the metal (against the real difference in Mehl et al., arXiv:2010.07168). So a metal's formation energy can be about 0.1 eV too high for each Sn atom, as our fit to measured intermetallics also finds, with a wide scatter. That changes its energy above the hull only where elemental Sn is a competing phase.", "The ground state's values with spin–orbit coupling are our DFT code's without it, plus the changes that VASP finds in r²SCAN, since our DFT code can't add it with our PAW files that hold 4f electrons in the core."], "values": {"unscreened_plasma_energy_of_free_electrons_eV": 3.05, "least_unscreened_plasma_energy_over_polarisations_eV": 2.2, "polarisation_of_plasmon_and_onset": "along a", "lowest_plasmon_eV": 12.8, "interband_onset_eV": null, "reflectance_percent": {"450 nm": 51, "550 nm": 48, "633 nm": 48, "650 nm": 49}, "permittivity_at_633_nm": {"ε1": 7.2, "ε2": 19}, "interband_ε2": {"0.5 eV": 36, "0.75 eV": 21, "1 eV": 16, "1.25 eV": 16, "1.5 eV": 21, "2 eV": 19, "3 eV": 20, "5 eV": 7.2}, "colour_CIELAB": {"L*": 75, "a*": 1, "b*": -2, "C*": 2}, "sunlight_absorbed_by_an_opaque_piece_percent": 49, "daylight_through_a_10_nm_film_percent": 23, "width_of_hyperbolic_range_eV": 0.0, "absorption_of_a_small_sphere_in_water_um2_per_um3": {"400 to 700 nm": 11, "700 to 1350 nm": 5.0}, "mean_interband_ε2_from_800_to_2500_nm": 20}, "structure": {"cell": {"a": 4.536, "b": 7.322, "c": 15.165}, "sites": [["Ho", "2a", 0, 0, 0], ["Ho", "4j", 0.5, 0, 0.3715], ["Ag", "8l", 0, 0.3013, 0.3281], ["Sn", "4h", 0, 0.1958, 0.5], ["Sn", "4i", 0, 0, 0.2142]], "relaxed_in": "r²SCAN", "starting_structure": "a calculated one from the Materials Project"}, "ground_state": {"method": "r²SCAN", "program": "our DFT code", "energy_above_hull_meV_per_atom": 17, "magnetic_order_without_4f_moments": "none"}, "notes_on_the_results": {"notes": ["The free electrons' plasma energy is 3.05 eV (3.8 along a, 3.0 along b and 2.2 along c). The plasmon is given for light polarised along a, where the crystal conducts best. That polarisation's ε₁ first rises through zero at 0.99 eV, but with an ε₂ of 14 that is too damped to count as a plasmon. The lowest zero that is sharp, or has little loss, is the plasmon at 12.80 eV.", "Up to 8 eV, the mean ε₂ of the transitions between bands has a local peak of 23 at 1.6 eV. For light polarised along a, the ε₂ of the transitions between bands is already over 1 at 0.3 eV, the lowest energy that is looked at, so no onset is given. A clear window, in which it stays under 1 just above the plasmon, is looked for only where the plasmon lies under 5 eV.", "At 633 nm, depending on the polarisation, it reflects 46% along a, 51% along b and 49% along c, a contrast of 5 points.", "The absorption of a small sphere of it in water has no strong, clear peak between 0.5 and 5 eV, but rises to 75 μm² per μm³ by 5 eV. The sphere's plasmon needs ε₁ near −3.5 and a small ε₂.", "From 0.33 eV to 0.98 eV, ε₁ is negative for one polarisation and positive for another, and that is the widest of several such stretches. But to count as hyperbolic it has to be larger in size than ε₂ in both, and no such range is 0.05 eV wide. Within that stretch it comes nearest at 0.82 eV, where ε is −8.7 + 18i along a, −3.3 + 20i along b and 11 + 22i along c."]}, "run_times": {"this_property": ["Our DFT code, r²SCAN single point with independent-particle optics (11 atoms, 240 k-points, 86 empty bands): 65 min on 4 vCPUs (AMD EPYC)."]}}